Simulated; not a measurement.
{"formula": "Y3Al4Sn2", "space_group": "C2/m", "property": "Mössbauer parameters", "of": {"nucleus": "119Sn"}, "method": {"name": "r²SCAN", "program": "dft", "known_error": "In our tests its isomer shifts missed 27 measured ones by 0.12 mm/s on average, and its splittings were typically a quarter off, and too large for tin(II)."}, "notes": ["The parameters are for atoms at rest. Velocities are for the γ ray of 23.87 keV. The splitting has the sign of eQVzz, for the excited level's tabulated quadrupole moment Q of −132 mb (Stone, IAEA, INDC(NDS)-0833, 2021).", "The isomer shift is against CaSnO₃ or SnO₂, from the density at the nucleus by a straight line that is fitted to the measured shifts of 27 sites. How well it ranks similar crystals hasn't been tested.", "Spin–orbit coupling is left out, which can move the gradients at and beside Sn. In our tests it moved some heavy elements' by next to nothing, and Bi's in Bi₂Se₃ by over half."], "structure": {"cell": {"a": 11.267, "b": 4.435, "c": 8.698, "beta": 105.63}, "sites": [["Y", "2a", 0, 0, 0], ["Y", "4i", 0.3357, 0, 0.3299], ["Al", "4i", 0.0435, 0, 0.3846], ["Al", "4i", 0.2659, 0, 0.9443], ["Sn", "4i", 0.3823, 0, 0.7196]], "relaxed_in": "r²SCAN", "starting_structure": "a guess, made by putting other elements into a known structure and scaling its cell"}, "values": {"sites": {"Sn": {"isomer_shift_mm_per_s": 1.63, "quadrupole_splitting_mm_per_s": 0.41, "Vzz_1e21_V_per_m2": -4.9, "asymmetry": 0.18, "Vzz_axis": "at 86° to its shortest bond (to Al)"}}}, "ground_state": {"method": "r²SCAN", "program": "dft", "energy_above_hull_meV_per_atom": 83, "magnetic_order": "none"}, "notes_on_the_results": {"notes": ["By Löwdin's projections, Sn's valence shell holds 1.16 s and 3.02 p electrons, of which the p orbital along the axis of Vzz holds 1.11 electrons, and the two across it 0.95 each on average. These counts move charge from anions to cations, so they compare only between sites with like neighbours, and to about 0.03 electron. In our tests an imbalance of under 0.2 electron followed the gradient poorly. In a few test crystals an s electron was worth about +3.6 mm/s of shift, and a p electron −0.4."]}, "run_times": {"this_property": ["r²SCAN single point with electric field gradients, 2 runs (9 atoms): 12 s (972 k-points) and 23 s (1,920 k-points) on 16 vCPUs (AMD EPYC).", "r²SCAN single point (9 atoms, 480 k-points): 7 s on 16 vCPUs (AMD EPYC).", "Together these used 11 vCPU-minutes."]}}